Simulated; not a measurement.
{"formula": "Cu2MnHfS4", "space_group": "I-42m", "property": "relaxed structure and formation energy", "method": {"name": "r²SCAN", "program": "dft", "known_error": "On compounds other than oxides and halides in our tests, it missed measured formation enthalpies by 0.06 eV per atom and volumes by 1.6% on average. Its competing phases and elements may have used any of our builds. Put on one zero, their energies agreed within 0.13 meV per atom in nine of ten, but about one magnetic run in fifty ended in another state."}, "notes": ["A learned potential took the relaxation's first steps, and DFT finished it. No distortion of lower symmetry was looked for, except any that an order of spins or orbitals brings, so the crystal may be unstable against one.", "The values with spin–orbit coupling rest on a further run, with no atom moved and the spins started along c. All the others leave it out.", "The hull is built from a list of measured and predicted phases of these elements, in the same method. Most of those were relaxed by a learned potential and then loosely by DFT, which in a few left the potential's cell as it was.", "In our tests the cohesive energies of 22 transition metals missed by 0.4 eV per atom on average, and a compound carries its elements' errors in proportion.", "Our list of phases has no other structure of this formula, so none was compared.", "Its gap is called direct or indirect in the zone of the magnetic cell, which is twice as large as the crystal's primitive cell and folds its bands.", "r²SCAN can choose the wrong magnetic order, or give one to a crystal that really has none."], "caution": "Some of these results are doubtful; see the notes after them.", "values": {"formation_energy_eV_per_atom": -0.987, "energy_above_hull_meV_per_atom": 62, "cohesive_energy_eV_per_atom": 4.64, "band_gap_eV": 1.6, "gap_is_direct": false, "least_direct_gap_eV": 1.64, "density_g_per_cm3": 5.03, "volume_Å3_per_atom": 20.19, "magnetic_order": "antiferromagnetic", "kind_of_order_is_decided_in_this_method": true, "net_moment_μB_per_formula_unit": 0.0, "formation_energy_with_spin_orbit_eV_per_atom": -0.986, "band_gap_with_spin_orbit_eV": 1.54, "dimensions_of_bonding": 3, "is_polar": false, "nearest_neighbours_Å": {"Cu–S": 2.31, "Mn–S": 2.4, "Hf–S": 2.41}, "neighbours": {"Cu": "4 S at 2.31 Å [CuS₄ tetrahedron, angles 107 to 114°]", "Mn": "4 S at 2.40 Å [MnS₄ tetrahedron]", "Hf": "4 S at 2.41 Å [HfS₄ tetrahedron]", "S": "2 Cu at 2.31 Å, 1 Mn at 2.40 Å and 1 Hf at 2.41 Å"}, "shortest_distances_of_other_pairs_Å": {"Cu–Mn": 3.83, "Cu–Hf": 3.83, "Cu–Cu": 3.89, "Mn–Hf": 3.89}, "lowest_mixture_of_other_formulas": [{"formula": "Cu2HfS3", "space_group": "P2_1/m", "share_of_atoms": 0.75, "formation_energy_eV_per_atom": -1.026, "structure_is_by_analogy": true}, {"formula": "MnS", "space_group": "F-43m", "share_of_atoms": 0.25, "formation_energy_eV_per_atom": -1.12, "structure_is_from": "the Materials Project"}], "energy_above_that_mixture_meV_per_atom": 62}, "structure": {"cell": {"a": 5.499, "c": 10.683}, "sites": [["Cu", "4d", 0, 0.5, 0.25], ["Mn", "2a", 0, 0, 0], ["Hf", "2b", 0, 0, 0.5], ["S", "8i", 0.2499, 0.2499, 0.1326]], "relaxed_in": "r²SCAN", "before_relaxation": {"source": "a calculated one from the Alexandria database", "space_group": "I-42m", "cell": {"a": 5.501, "c": 10.764}, "sites": [["Cu", "4d", 0, 0.5, 0.25], ["Mn", "2a", 0, 0, 0], ["Hf", "2b", 0, 0, 0.5], ["S", "8i", 0.2481, 0.2481, 0.1316]]}}, "notes_on_the_results": {"notes": ["Through its 4 S, Cu shares corners with 4 Cu (Cu–S–Cu 114°), 4 Mn and 4 Hf. Through its 4 S, Mn shares corners with 8 Cu and 4 Hf. Through its 4 S, Hf shares corners with 8 Cu and 4 Mn.", "The formation energy is relative to fcc Cu, antiferromagnetic δ-Mn (lower in r²SCAN than its usual form), hcp Hf and orthorhombic S₈.", "The MnS in the mixture lies 45 meV per atom below its usual form, which is in space group Fm-3m (COD 9008675).", "Without a U, the gap in r²SCAN of a compound with moments on an open d shell can be several times too narrow."]}, "run_times": {"relaxation_and_ground_state": ["The learned potential PET-OMat, first guess at the structure, which DFT may not use (8 atoms): 8 s on 4 vCPUs (AMD EPYC).", "r²SCAN single point, 9 runs (spin-polarised): from 10 s (8 atoms, 75 k-points, light settings) to 27 s (16 atoms, 54 k-points, light settings) on 4 vCPUs (AMD EPYC), summing to 2.5 min.", "r²SCAN single point, 2 runs (16 atoms, spin-polarised): 14 s (64 k-points, light settings) and 19 s (128 k-points) on 16 vCPUs (AMD EPYC).", "r²SCAN relaxation (8 atoms, 75 k-points, spin-polarised, 5 steps): 21 s on 4 vCPUs (AMD EPYC).", "r²SCAN single point with band energies, 4 runs (16 atoms, 128 k-points, spin-polarised): from 20 s (bands at 7 k-points) to 37 s (bands at 53 k-points) on 16 vCPUs (AMD EPYC), summing to 1.8 min.", "r²SCAN single point with band energies (16 atoms, 3×3×3 k-mesh, bands at 12 k-points, spin-polarised): 27 s on 4 vCPUs (AMD EPYC).", "r²SCAN+SOC single point with band energies (16 atoms, 3×3×3 k-mesh, bands at 12 k-points): 21 s on 16 vCPUs (AMD EPYC).", "Together these used 57 vCPU-minutes."]}}